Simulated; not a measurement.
{"formula": "Sr4SiP4", "space_group": "P4_2/nmc", "property": "orbital make-up of the electronic states", "method": {"name": "r²SCAN+rVV10, with Löwdin's projections of the states", "program": "our DFT code", "known_error": "In our tests on 61 crystals, our DFT code and VASP agreed within 0.05 eV on a centre and 1 point on a share nine times in ten, but another choice of orbitals often changes a share by 10 to 60% of itself, and typically moves a centre by 0.1 eV, or by 0.3 for an early metal's d and 0.7 for a metal's p."}, "notes": ["Our DFT code projects the states on free atoms' orbitals, made orthogonal by Löwdin's method, and our own script averages over energy, so counts and shares are approximate.", "A shell's centre is the mean energy of the middle 80% of its filled states, over all its element's atoms, and its marks are the means around their 10% and 90% points. Its count includes its share of the bonds, so a formally empty shell has one too.", "Energies are from the valence-band top, and states are counted down to −17 eV. A shell may have gaps between its marks, so its centre is a mean and needn't be a level. Weight in a distant band can pull a mark far out, and the centre too.", "The shares of the highest filled and the lowest empty state are means over any states that are degenerate with them. Those within 0.3 eV can differ, since a flatter band nearby can outweigh that state.", "The rest of the states lies in shells that aren't named, such as most elements' outer s, or in no orbital, as between the atoms. Most metals' empty p shells aren't projected on, so their neighbours' counts and shares take in part of that weight.", "The empty d shell of Sr is projected on for the shares, and not for the counts.", "The d shell of Sr is wide enough to take in part of the neighbours' states, so its weight in the filled states can be too high."], "caution": "The crystal's structure or ground state is in some doubt; see the notes after the results.", "values": {"filled_shells": {"Si 3p": {"electrons_per_atom": 2.5, "centre_eV": null, "lower_mark_eV": null, "upper_mark_eV": -2.9}, "P 3p": {"electrons_per_atom": 4.6, "centre_eV": -1.57, "lower_mark_eV": -3.8, "upper_mark_eV": -0.4}}, "shares_within_0.3_eV_of_the_valence_band_top_percent": {"P 3p": 82, "Sr 4d": 14, "the rest": 3}, "shares_within_0.3_eV_of_the_conduction_band_bottom_percent": {"Sr 4d": 68, "P 3p": 14, "Si 3p": 3, "the rest": 15}, "shares_of_the_highest_filled_state_percent": {"P 3p": 85, "Sr 4d": 10, "the rest": 5}, "shares_of_the_lowest_empty_state_percent": {"Sr 4d": 68, "P 3p": 14, "Si 3p": 2, "the rest": 16}}, "structure": {"origin_choice": 2, "cell": {"a": 8.661, "c": 6.366}, "sites": [["Sr", "8g", 0.25, 0.0197, 0.5703], ["Si", "2a", 0.75, 0.25, 0.75], ["P", "8g", 0.25, 0.529, 0.0529]], "relaxed_in": "r²SCAN+rVV10", "starting_structure": "a calculated one from the Alexandria database"}, "ground_state": {"method": "r²SCAN+rVV10", "program": "our DFT code", "energy_above_hull_meV_per_atom": 34, "magnetic_order": "none"}, "notes_on_the_results": {"notes": ["Part of Si 3p lies far down, among the s bands, which pull its lower mark down to −9.4 eV, and can pull its centre too, which comes out at −5.40 eV, so neither is given as a value.", "The remaining notes are on the crystal's structure and ground state.", "The crystal lies 34 meV per atom above another structure of this formula, one from the Materials Project in space group P-43n.", "At its size, the gap in r²SCAN+rVV10 is typically 20 to 40% too narrow, by our tests, and can be under half the real one."]}, "run_times": {"this_property": ["Our DFT code, r²SCAN+rVV10 single point with density of states, 2 runs (18 atoms, 80 k-points, 441-point k-mesh for the density of states): 26 to 29 s each on 16 vCPUs (AMD EPYC).", "Of these, the runs added for the analysis of the shells (methods run: r²SCAN+rVV10) used 7.7 vCPU-minutes.", "Of these, the runs added for the analysis of the band edges (methods run: r²SCAN+rVV10) used 6.9 vCPU-minutes.", "A calculation may also rest on runs that weren't added for it."]}}